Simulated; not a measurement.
{"formula": "C9H14N2O4Pt", "space_group": "P-1", "property": "electric field gradients and quadrupole couplings", "method": {"name": "r²SCAN+rVV10", "program": "dft", "known_error": "In our tests on 74 crystals, 83 quadrupole couplings of various elements lay typically 10% from the measured ones, and within 25% four times in five, though small ones can be far off."}, "notes": ["The gradients are for atoms at rest. Vzz is the tensor's principal value of largest size. A coupling is the size of eQVzz/h, for the isotope's tabulated quadrupole moment Q (Stone, IAEA, INDC(NDS)-0833, 2021). A site's number counts its element's sites in the structure's order.", "Spin–orbit coupling is left out, which can move the gradients at and beside Pt. In our tests it moved some heavy elements' by next to nothing, and Bi's in Bi₂Se₃ by over half.", "Our tests had no ²H, and no ¹⁴N in a molecule. Where water or a CH₃, NH₃ or NH₄ group turns, a measured coupling is an average, and can be far smaller.", "The remaining notes are on the crystal's structure and ground state.", "In a crystal of molecules, the gap in r²SCAN+rVV10 was typically 35 to 45% narrower than by G₀W₀ in our tests.", "With spin–orbit coupling a gap in r²SCAN+rVV10 is usually too narrow, so it needn't be nearer the real one than the gap without."], "caution": "Some of these results are doubtful; see the notes after them.", "structure": {"cell": {"a": 7.072, "b": 7.532, "c": 10.019, "alpha": 94.56, "beta": 106.55, "gamma": 100.56}, "sites": [["N", "2i", 0.0837, 0.3444, 0.1893], ["N", "2i", 0.34, 0.1046, 0.2312], ["H", "2i", 0.0082, 0.4353, 0.1374], ["H", "2i", 0.0299, 0.2215, 0.4832], ["H", "2i", 0.0882, 0.8934, 0.1302], ["H", "2i", 0.1059, 0.0506, 0.7051], ["H", "2i", 0.1088, 0.5002, 0.38], ["H", "2i", 0.1565, 0.8789, 0.9102], ["H", "2i", 0.181, 0.755, 0.7604], ["H", "2i", 0.1936, 0.0676, 0.5086], ["H", "2i", 0.2173, 0.8706, 0.3054], ["H", "2i", 0.3228, 0.5488, 0.3172], ["H", "2i", 0.3822, 0.3824, 0.5295], ["H", "2i", 0.4349, 0.0283, 0.2066], ["H", "2i", 0.4297, 0.6821, 0.6414], ["H", "2i", 0.5075, 0.1278, 0.4455], ["Pt", "2i", 0.2642, 0.2661, 0.0811], ["C", "2i", 0.0174, 0.0575, 0.2907], ["C", "2i", 0.0752, 0.8117, 0.8032], ["C", "2i", 0.1303, 0.1597, 0.4379], ["C", "2i", 0.1617, 0.9675, 0.2361], ["C", "2i", 0.2084, 0.4402, 0.3323], ["C", "2i", 0.2742, 0.3934, 0.8259], ["C", "2i", 0.3003, 0.3076, 0.4251], ["C", "2i", 0.4178, 0.2581, 0.8525], ["C", "2i", 0.446, 0.2176, 0.371], ["O", "2i", 0.1934, 0.4226, 0.9251], ["O", "2i", 0.2378, 0.4601, 0.7167], ["O", "2i", 0.4431, 0.1925, 0.9696], ["O", "2i", 0.4934, 0.2147, 0.7618]], "relaxed_in": "r²SCAN+rVV10", "starting_structure": "a measured one from the Crystallography Open Database"}, "values": {"sites": {"N1": {"Vzz_1e21_V_per_m2": -3.31, "asymmetry": 0.76, "Vzz_axis": "at 52° to the line to its nearest atom, an H", "isotope": "14N", "quadrupole_coupling_size_MHz": 1.64, "highest_NQR_line_MHz": 1.54}, "N2": {"Vzz_1e21_V_per_m2": -3.39, "asymmetry": 0.71, "Vzz_axis": "at 53° to the line to its nearest atom, an H", "isotope": "14N", "quadrupole_coupling_size_MHz": 1.67, "highest_NQR_line_MHz": 1.55}, "H1": {"Vzz_1e21_V_per_m2": 2.88, "asymmetry": 0.07, "isotope": "2H", "quadrupole_coupling_size_MHz": 0.199, "highest_NQR_line_MHz": 0.153}, "H2": {"Vzz_1e21_V_per_m2": 2.73, "asymmetry": 0.01, "isotope": "2H", "quadrupole_coupling_size_MHz": 0.189, "highest_NQR_line_MHz": 0.142}, "H3": {"Vzz_1e21_V_per_m2": 2.64, "asymmetry": 0.07, "isotope": "2H", "quadrupole_coupling_size_MHz": 0.183, "highest_NQR_line_MHz": 0.14}, "H4": {"Vzz_1e21_V_per_m2": 2.74, "asymmetry": 0.01, "isotope": "2H", "quadrupole_coupling_size_MHz": 0.189, "highest_NQR_line_MHz": 0.142}, "H5": {"Vzz_1e21_V_per_m2": 2.6, "asymmetry": 0.04, "isotope": "2H", "quadrupole_coupling_size_MHz": 0.18, "highest_NQR_line_MHz": 0.137}, "H6": {"Vzz_1e21_V_per_m2": 2.7, "asymmetry": 0.07, "isotope": "2H", "quadrupole_coupling_size_MHz": 0.186, "highest_NQR_line_MHz": 0.143}, "H7": {"Vzz_1e21_V_per_m2": 2.62, "asymmetry": 0.05, "isotope": "2H", "quadrupole_coupling_size_MHz": 0.181, "highest_NQR_line_MHz": 0.138}, "H8": {"Vzz_1e21_V_per_m2": 2.75, "asymmetry": 0.01, "isotope": "2H", "quadrupole_coupling_size_MHz": 0.19, "highest_NQR_line_MHz": 0.143}, "H9": {"Vzz_1e21_V_per_m2": 2.67, "asymmetry": 0.06, "isotope": "2H", "quadrupole_coupling_size_MHz": 0.184, "highest_NQR_line_MHz": 0.141}, "H10": {"Vzz_1e21_V_per_m2": 2.58, "asymmetry": 0.07, "isotope": "2H", "quadrupole_coupling_size_MHz": 0.178, "highest_NQR_line_MHz": 0.136}, "H11": {"Vzz_1e21_V_per_m2": 2.71, "asymmetry": 0.03, "isotope": "2H", "quadrupole_coupling_size_MHz": 0.187, "highest_NQR_line_MHz": 0.142}, "H12": {"Vzz_1e21_V_per_m2": 3.0, "asymmetry": 0.08, "isotope": "2H", "quadrupole_coupling_size_MHz": 0.208, "highest_NQR_line_MHz": 0.16}, "H13": {"Vzz_1e21_V_per_m2": 2.59, "asymmetry": 0.06, "isotope": "2H", "quadrupole_coupling_size_MHz": 0.179, "highest_NQR_line_MHz": 0.137}, "H14": {"Vzz_1e21_V_per_m2": 2.66, "asymmetry": 0.05, "isotope": "2H", "quadrupole_coupling_size_MHz": 0.184, "highest_NQR_line_MHz": 0.14}, "Pt": {"Vzz_1e21_V_per_m2": null}, "C1": {"Vzz_1e21_V_per_m2": 0.53, "asymmetry": 0.77}, "C2": {"Vzz_1e21_V_per_m2": 3.16, "asymmetry": 0.26}, "C3": {"Vzz_1e21_V_per_m2": -0.48, "asymmetry": 0.39}, "C4": {"Vzz_1e21_V_per_m2": 3.1, "asymmetry": 0.2}, "C5": {"Vzz_1e21_V_per_m2": 3.26, "asymmetry": 0.3}, "C6": {"Vzz_1e21_V_per_m2": 3.38, "asymmetry": 0.6}, "C7": {"Vzz_1e21_V_per_m2": -0.94, "asymmetry": 0.78}, "C8": {"Vzz_1e21_V_per_m2": 3.4, "asymmetry": 0.45}, "C9": {"Vzz_1e21_V_per_m2": 3.14, "asymmetry": 0.3}, "O1": {"Vzz_1e21_V_per_m2": 10.3, "asymmetry": 0.26, "isotope": "17O", "quadrupole_coupling_size_MHz": 6.4, "highest_NQR_line_MHz": 1.9}, "O2": {"Vzz_1e21_V_per_m2": -14.4, "asymmetry": 0.08, "isotope": "17O", "quadrupole_coupling_size_MHz": 8.91, "highest_NQR_line_MHz": 2.67}, "O3": {"Vzz_1e21_V_per_m2": 10.1, "asymmetry": 0.51, "isotope": "17O", "quadrupole_coupling_size_MHz": 6.28, "highest_NQR_line_MHz": 1.8}, "O4": {"Vzz_1e21_V_per_m2": -13.7, "asymmetry": 0.2, "isotope": "17O", "quadrupole_coupling_size_MHz": 8.45, "highest_NQR_line_MHz": 2.52}}}, "ground_state": {"method": "r²SCAN+rVV10", "program": "dft", "energy_above_hull_meV_per_atom": 160, "magnetic_order": "none"}, "notes_on_the_results": {"notes": ["In 10²¹ V/m², Vzz comes out as −9.77 (asymmetry 0.94) at Pt. That isn't given as a value, since it's what is left of large parts that cancel, on which our codes have disagreed.", "By Löwdin's projections, N1's p orbital along the axis of Vzz holds 1.48 electrons, and the two across it 1.25 each on average; N2's p orbital along the axis of Vzz holds 1.48 electrons, and the two across it 1.25 each on average. These counts move charge from anions to cations, so they compare only between sites with like neighbours, and to about 0.03 electron. In our tests such counts followed large changes of a gradient, but not always those of about 10%.", "Where the asymmetry is near 1, Vzz's sign and axis say little.", "The remaining notes are on the crystal's structure and ground state.", "Its volume ends 5% smaller than in the measured structure from which it began. The calculation leaves out thermal and zero-point expansion."]}, "run_times": {"this_property": ["r²SCAN+rVV10 single point with electric field gradients (60 atoms, 90 k-points): 23 s on 16 vCPUs (Intel Xeon).", "r²SCAN+rVV10 single point (60 atoms, 90 k-points): 36 s on 16 vCPUs (Intel Xeon).", "Together these used 16 vCPU-minutes."]}}